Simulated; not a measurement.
{"formula": "ScInSe2", "space_group": "R3m", "property": "electronic permittivity and Born charges", "method": {"name": "HSE06 perturbation theory, with the ions held, on the structure from r²SCAN+rVV10", "program": "dft", "known_error": "In our tests of HSE06 on 19 crystals without moments, the electronic permittivity was typically 2% from the measured one, and at worst 35% too low."}, "notes": ["Those differ slightly, which adds to the error of any difference between the runs, and can by itself fail a check.", "The indices and the reflectance, at normal incidence, hold well below the gap and above the vibrations, and the polarisability is by Clausius and Mossotti's relation. A single permittivity is a mean over directions, and the single index and the reflectance follow from the mean electronic permittivity. The principal indices are listed lowest first, and the birefringence is their spread.", "Tensors have x along a and y in the plane of a and b, and a Born tensor is that of the atom at its site's listed position, with a row for each direction of the field. An element's sites are numbered in the structure's order.", "The structure's stability wasn't tested in HSE06."], "caution": "Some of these results are doubtful; see the notes after them.", "structure": {"cell": {"a": 3.869, "c": 23.192}, "sites": [["Sc", "3a", 0, 0, 0], ["In", "3a", 0, 0, 0.168], ["Se", "3a", 0, 0, 0.3999], ["Se", "3a", 0, 0, 0.6007]], "relaxed_in": "r²SCAN+rVV10", "starting_structure": "a calculated one from the Alexandria database"}, "values": {"electronic_permittivity": 10.2, "refractive_index": 3.2, "principal_refractive_indices": [3.108, 3.108, 3.371], "birefringence": 0.263, "reflectance_below_the_gap": 0.274, "electronic_polarisability_Å3_per_formula_unit": 18.1, "electronic_permittivity_tensor": [[9.66, 0, 0], [0, 9.66, 0], [0, 0, 11.4]], "born_charges_e": [{"site": "Sc", "mean": 3.8, "tensor": [[4.21, 0, 0], [0, 4.21, 0], [0, 0, 2.97]]}, {"site": "In", "mean": 2.66, "tensor": [[1.91, 0, 0], [0, 1.91, 0], [0, 0, 4.18]]}, {"site": "Se1", "mean": -3.21, "tensor": [[-2.96, 0, 0], [0, -2.96, 0], [0, 0, -3.72]]}, {"site": "Se2", "mean": -3.25, "tensor": [[-3.16, 0, 0], [0, -3.16, 0], [0, 0, -3.43]]}]}, "ground_state": {"method": "r²SCAN+rVV10", "program": "dft", "energy_above_hull_meV_per_atom": 46, "magnetic_order": "none"}, "notes_on_the_results": {"notes": ["Where the gap without exact exchange is narrow or closed, as it is here, HSE06's electronic permittivity can be far off.", "The remaining notes are on the crystal's structure and ground state.", "Another structure of this formula, one built by analogy with a form of TlScSe₂, in space group R-3m, lies 10 meV per atom below the crystal.", "In r²SCAN+rVV10, a gap as narrow as this crystal's is often half the real one, or less."]}, "run_times": {"this_property": ["HSE06 single point (4 atoms, 100 k-points): 10 s on 16 vCPUs (AMD EPYC).", "HSE06 DFPT permittivity and Born charges with their ground state (4 atoms, 100 k-points): 5.7 min on 16 vCPUs (AMD EPYC).", "HSE06 DFPT permittivity and Born charges with their ground state (4 atoms, 432 k-points, 1,176-point k-mesh for the field's response in a reduced basis, 2,592-point k-mesh for the sum of the electric susceptibility, 3×3×3 k-mesh for the exact exchange in that response): 16 min on 32 vCPUs (AMD EPYC).", "r²SCAN DFPT permittivity and Born charges with their ground state (4 atoms, 100 k-points): 54 s on 4 vCPUs (AMD EPYC).", "r²SCAN DFPT permittivity and Born charges with their ground state (4 atoms, 256 k-points, 500-point k-mesh for the density and further k-points of its own for the field's response): 81 s on 4 vCPUs (AMD EPYC).", "Together these used 10 vCPU-hours."]}}